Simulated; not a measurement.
{"formula": "Li2BeBr4", "space_group": "I-42m", "property": "effective masses", "method": {"name": "r²SCAN+rVV10 without spin–orbit coupling or phonons, as the bare bands' conductivity masses, averaged over each edge's carriers at 300 K", "program": "The DFT code and BoltzTraP2 26.3.1", "known_error": "In our tests against HSE06 with spin–orbit coupling, r²SCAN's mean masses were 8% off for the electrons of 12 semiconductors and 13% off for the holes of nine, which were mostly too light."}, "notes": ["A carrier's mass is the harmonic mean over directions.", "The distance to the next band is the least at one k-point, among the states within 0.1 eV of the edge.", "The remaining notes are on the crystal's structure and ground state.", "The gap of a halide in r²SCAN+rVV10 is typically 25 to 35% too narrow, by our tests."], "caution": "The crystal's structure or ground state is in some doubt; see the notes after the results.", "structure": {"cell": {"a": 6.202, "c": 9.351}, "sites": [["Li", "4c", 0, 0.5, 0], ["Be", "2a", 0, 0, 0], ["Br", "8i", 0.2093, 0.2093, 0.1297]], "relaxed_in": "r²SCAN+rVV10", "starting_structure": "a calculated one from the Alexandria database"}, "values": {"electron_mass_mₑ": 0.39, "electron_masses_by_direction_mₑ": {"in the ab plane": 0.39, "along c": 0.41}, "electron_density_of_states_mass_mₑ": 0.39, "effective_density_of_conduction_states_at_300_K_per_cm3": 6e+18, "conduction_bottom_at": "Γ", "distance_to_the_next_conduction_band_eV": 0.53, "hole_mass_mₑ": 1.6, "hole_masses_by_direction_mₑ": {"in the ab plane": 1.9, "along c": 1.1}, "hole_density_of_states_mass_mₑ": 1.5, "effective_density_of_valence_states_at_300_K_per_cm3": 4.5e+19, "valence_top_at": "Γ", "distance_to_the_next_valence_band_eV": 0.2}, "ground_state": {"method": "r²SCAN+rVV10", "program": "dft", "energy_above_hull_meV_per_atom": 33, "magnetic_order": "none"}, "notes_on_the_results": {"notes": ["The remaining notes are on the crystal's structure and ground state.", "The crystal's relaxation moved far from the starting structure.", "The crystal lies 33 meV per atom above another structure of this formula, one built by analogy in space group Pnma."]}, "run_times": {"this_property": ["r²SCAN+rVV10 single point with band energies, 2 runs (7 atoms, 75 k-points): 6 s (bands at 19 k-points) and 8 s (bands at 40 k-points) on 4 vCPUs (Intel Xeon).", "r²SCAN+rVV10 single point with band energies, 4 runs (7 atoms, 75 k-points): from 7 s to 12 s (both of those: bands at 320 k-points) on 16 vCPUs (Intel Xeon), summing to 35 s.", "BoltzTraP2, band interpolation and Boltzmann transport (7 atoms, 4 bands, 407 irreducible k-points): 13 s on 4 vCPUs (AMD EPYC).", "Together these used 11 vCPU-minutes."]}}